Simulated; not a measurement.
{"formula": "Sc2(SO3)3", "space_group": "P6_3/m", "property": "electric field gradients and quadrupole couplings", "method": {"name": "r²SCAN", "program": "dft", "known_error": "In our tests on 74 crystals, 83 quadrupole couplings of various elements lay typically 10% from the measured ones, and within 25% four times in five, though small ones can be far off."}, "notes": ["The gradients are for atoms at rest. Vzz is the tensor's principal value of largest size. A coupling is the size of eQVzz/h, for the isotope's tabulated quadrupole moment Q (Stone, IAEA, INDC(NDS)-0833, 2021). A site's number counts its element's sites in the structure's order.", "The remaining notes are on the crystal's structure and ground state.", "The gap in r²SCAN is typically 20 to 30% too narrow, by our tests."], "values": {"sites": {"Sc": {"Vzz_1e21_V_per_m2": -0.6, "asymmetry": 0.0, "Vzz_axis": "along c", "isotope": "45Sc", "quadrupole_coupling_size_MHz": 3.18, "highest_NQR_line_MHz": 0.681}, "S": {"Vzz_1e21_V_per_m2": -22.4, "asymmetry": 0.04, "isotope": "33S", "quadrupole_coupling_size_MHz": 37.6, "highest_NQR_line_MHz": 18.8}, "O1": {"Vzz_1e21_V_per_m2": 13.1, "asymmetry": 0.28, "isotope": "17O", "quadrupole_coupling_size_MHz": 8.1, "highest_NQR_line_MHz": 2.39}, "O2": {"Vzz_1e21_V_per_m2": 12.9, "asymmetry": 0.11, "isotope": "17O", "quadrupole_coupling_size_MHz": 8.01, "highest_NQR_line_MHz": 2.4}}}, "structure": {"cell": {"a": 8.07, "c": 7.599}, "sites": [["Sc", "4f", "1/3", "2/3", 0.0425], ["S", "6h", 0.3162, 0.0345, 0.25], ["O", "6h", 0.1306, 0.4973, 0.25], ["O", "12i", 0.1516, 0.7259, 0.5903]], "relaxed_in": "r²SCAN", "starting_structure": "a guess, made by putting other elements into another crystal's structure, and relaxing or resizing it with learned potentials"}, "ground_state": {"method": "r²SCAN", "program": "dft", "energy_above_hull_meV_per_atom": 107, "magnetic_order": "none"}, "run_times": {"this_property": ["r²SCAN single point with electric field gradients (28 atoms, 5×5×5 k-mesh): 7 s on 16 vCPUs (AMD EPYC)."]}}